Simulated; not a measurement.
{"step": "Ta((CH3)3CN)(N(CH3)2)N* → Ta((CH3)3CN)N* + N(CH3)2*", "face": "ε-TaN(10-11)", "about": "Part of a network of reactions for the thermal atomic layer deposition of TaN on itself. The slab was cut from the crystal at rev-vdW-DF2's lattice (a = 5.210, c = 2.913 Å), and is 9.2 Å thick, with its lowest 58% of atoms held and N outermost. In rev-vdW-DF2 it had the lowest surface energy of 12 endings with the film's own formula, of 4 low-index faces that aren't polar, each in its smallest cell. In rev-vdW-DF2's tests of this slab with Cl, CO and an adatom, a finer k-mesh than the energies' moved an energy of adsorption by up to 0.02 eV (0.7%), a wider cell (where the site was the same) by 0.006 eV (0.3%), and more held layers by 0.03 eV (1.1%), where the percentages are of those energies' mean size. Vibrations are taken on a rigid slab, so by the reduced mass the stretch of a bond to one of its N, other than H's, can be a quarter or more too low. The film is taken to be this form of the crystal, though it may grow in another, or be amorphous.", "method": "Plane-wave PAW DFT in our DFT code. rev-vdW-DF2 made the structures and vibrations, from starts that learned potentials proposed, and r²SCAN+rVV10, optB88-vdW and RPBE are single points on those structures. optB88-vdW is close kin to rev-vdW-DF2, so their agreement shows little, and RPBE has no dispersion, so it binds large fragments too weakly. A star marks what is adsorbed. Each fragment is alone in its cell on a clean face, where a film that grows is crowded and rough. Energies are electronic, with no zero-point energy unless they say so. The slab is Ta84N84, with its lowest 98 atoms held, in a cell of 1.96 nm² by 27.5 Å, with a dipole correction. Its k-mesh is 2×2 shifted for structures and 2×2 shifted for energies, which are extrapolated from a Gaussian smearing of 0.2 eV. Each energy had a search for lower electronic states. rev-vdW-DF2's also tested for a magnet, and the other methods have spin only where it found one. Wavenumbers are with the slab held still, so by the reduced mass the stretch of a bond to one of its atoms is too low, by up to about half where that atom is much the lighter. Reactants and products are each at their lowest found, and apart, from runs that aren't among those timed here. Atoms count as bonded within 1.22 times the sum of their covalent radii plus 0.1 Å, and hollows of different stacking aren't told apart.", "search": "The learned potential PET-MAD began 18 scans and 40 guesses with the bonds half made, and refined the lowest, which it also tried at 24 other places. Another learned potential climbed from 32 copies of the lowest tops. DFT tried 2 of the lowest paths, and a lower one may exist. Moves between sites and conformers are taken to be faster than the step. One calculator jumped between all these structures, which is the likely cause of any warning on its trajectory's energy.", "known_errors": ["Against 15 barriers of small molecules on Ru, Rh, Ir and NiAl, derived from measurements (three are those of functionals that match molecular beams, one of them RPBE), the mean absolute error was 0.41 eV (46% of the mean size) in rev-vdW-DF2, 0.50 (55%) in r²SCAN+rVV10, 0.35 (39%) in optB88-vdW and 0.16 (18%) in RPBE. On average rev-vdW-DF2 put the 7 from the gas 0.56 eV (77%) too low, the 5 splittings on the surface 0.29 eV (31%) too low and the 3 recombinations 0.28 eV (22%) too high. In rev-vdW-DF2, 29 differences between them of over 0.2 eV (0.87 on average) were 58% off, and 86% had the right sign. So rev-vdW-DF2 missed our pass mark (0.2 eV and 25%, with differences under 50% off and 85% right in sign). RPBE met it. Trends between faces are barely tested. No measured case had a halogen, a precursor or a large ligand, or was on Mo or a silicide.", "In all 26 whole reactions that were checked against tabulated enthalpies (of metal halides, carbonyls and RuO₄), all four methods put the way from the gaseous precursor to the film too far uphill, by a mean 1.6 to 1.9 eV a molecule (47% to 57% of the mean size). Their spread doesn't show this error, and how it's shared among the steps is unknown.", "A random 162 steps were searched again on PET-MAD alone, about three times as hard and from another seed. In rev-vdW-DF2 its top was over 0.1 eV lower (about 14% of a typical barrier) in 24, and that much higher in 11. Only 10 of the lower ones were converged saddles that lead to the products, and those were at most 0.5 eV lower.", "As a test of the program alone, VASP made r²SCAN+rVV10 single points on the same structures for 1099 steps of smaller fragments without spin. Its barriers differed from our DFT code's by a mean 0.004 eV (0.6% of their mean size), and by at most 0.03."], "outcome": "The top is a saddle that was converged on DFT's forces, with a negative curvature along its mode. DFT relaxations from its two sides gave the structures before and after it. Those could stop at 0.05 eV/Å, so either may be a shelf and no true minimum.", "top_above_the_reactants_eV": {"rev-vdW-DF2": 0.97, "r²SCAN+rVV10": 1.06, "optB88-vdW": 0.93, "RPBE": 0.9, "range": "0.16 eV, 17% of their mean size (0.13 eV without RPBE)"}, "reaction_energy_eV": {"rev-vdW-DF2": 0.09, "r²SCAN+rVV10": 0.2, "optB88-vdW": 0.08, "RPBE": 0.0, "range": "0.20 eV, of values near zero (0.12 eV without RPBE)", "signs": "too near zero to tell"}, "rates": {"about": "By transition-state theory, at kT/h over the highest in free energy of the top and the two sides, with no tunnelling, diffusion or count of equivalent paths. Where two fragments meet, a constant is per site, and is to be multiplied by both coverages. The adsorbate's atoms vibrate harmonically on a rigid slab, with imaginary modes and those under 50 cm⁻¹ raised to that, which understates the entropy of what is loosely bound.", "°C": [200, 300, 400], "forward": {"rev-vdW-DF2_zero_point_change_to_the_top_eV": -0.03, "rev-vdW-DF2_prefactor_over_the_top_at_300_°C_per_s": "3.4e+12", "log10_rate_constant_per_s": {"rev-vdW-DF2": [2.5, 4.2, 5.5], "r²SCAN+rVV10": [1.5, 3.4, 4.8], "optB88-vdW": [2.9, 4.6, 5.8], "RPBE": [3.2, 4.8, 6.0], "range": [1.7, 1.4, 1.2], "range_without_RPBE": [1.4, 1.2, 1.0]}}, "backward": {"rev-vdW-DF2_zero_point_change_to_the_top_eV": -0.03, "rev-vdW-DF2_prefactor_over_the_top_at_300_°C_per_s": "4.9e+12", "log10_rate_constant_per_s": {"rev-vdW-DF2": [3.6, 5.2, 6.3], "r²SCAN+rVV10": [3.8, 5.3, 6.4], "optB88-vdW": [3.9, 5.4, 6.5], "RPBE": [3.3, 5.0, 6.1], "range": [0.6, 0.4, 0.4], "range_without_RPBE": [0.3, 0.2, 0.2]}}}, "in_rev-vdW-DF2": {"apart": {"Ta((CH3)3CN)(N(CH3)2)N*": "Ta to 2 N and 4 Ta; C to 1 Ta; H to 1 Ta; N to 2 Ta (×2)", "Ta((CH3)3CN)N*": "Ta to 2 N and 4 Ta; N to 1 Ta; N to 2 Ta", "N(CH3)2*": "N to 1 Ta"}, "along_the_path": {"before": {"eV_against_the_top_on_the_structures_mesh": -0.14, "parting_Ta1–N20_Å": 2.26, "bonded": "Ta to 1 N and 3 Ta; N to 1 Ta (×2); N to 2 Ta"}, "top": {"eV_against_the_top_on_the_structures_mesh": 0.0, "parting_Ta1–N20_Å": 2.85, "bonded": "Ta to 2 N and 5 Ta; N to 1 Ta (×2); N to 2 Ta"}, "after": {"eV_against_the_top_on_the_structures_mesh": -1.03, "parting_Ta1–N20_Å": 4.5, "bonded": "Ta to 2 N and 4 Ta; N to 1 Ta (×2); N to 2 Ta"}}, "at_the_top": {"bonds_to_the_slab_Å": {"Ta1–N(s)": [1.96, 2.23], "Ta1–Ta(s)": [2.67, 3.27, 3.4, 3.53, 3.62], "N15–Ta(s)": [2.06], "N20–Ta(s)": [2.23], "N25–Ta(s)": [2.07, 2.19]}, "own_bonds_Å": {"Ta1–C2": 2.79, "C2–C6": 1.54, "C6–C7": 1.53, "C6–C11": 1.53, "Ta1–N15": 2.05, "C6–N15": 1.47, "C16–N20": 1.47, "N20–C21": 1.46, "Ta1–N25": 1.95}, "bader_charge_e": -0.9, "bader_charges_e": {"Ta1": 2.13, "C2": -0.05, "C6": 0.37, "C7": 0.02, "C11": 0.02, "N15": -1.34, "C16": 0.3, "N20": -1.13, "C21": 0.33, "N25": -1.44}, "work_function_eV": {"clean": 4.27, "with_it": 3.64}, "d_band_centre_of_the_bonded_atoms_when_clean_eV": 0.89, "largest_move_of_a_slab_atom_Å": 0.26, "wavenumbers_cm-1": "114i 26 43 69 74 95 122 137 159 184 197 215 219 242 259 264 274 288 291 302 326 335 385 464 469 471 479 622 707 754 880 886 890 924 962 995 1006 1021 1071 1110 1117 1165 1188 1192 1197 1318 1344 1368 1376 1395 1412 1414 1419 1422 1430 1434 1441 1451 1453 1457 2813 2845 2857 2869 2882 2907 2926 2929 2934 2962 2987 2999 3004 3011 3019", "structure_Å": "Ta1 0.00 0.00 1.06; C2 0.52 0.87 3.67; H3 0.86 -0.18 3.52; H4 0.51 1.03 4.76; H5 -0.54 0.98 3.35; C6 1.43 1.86 2.91; C7 0.96 3.30 3.17; H8 -0.09 3.42 2.85; H9 1.57 4.00 2.58; H10 1.04 3.56 4.23; C11 2.89 1.69 3.36; H12 3.00 1.90 4.44; H13 3.53 2.38 2.80; H14 3.24 0.66 3.17; N15 1.30 1.53 1.49; C16 0.68 -3.17 2.57; H17 0.58 -2.71 3.58; H18 1.66 -2.89 2.15; H19 0.70 -4.27 2.73; N20 -0.41 -2.75 1.69; C21 -1.70 -3.07 2.30; H22 -1.89 -4.17 2.34; H23 -1.75 -2.69 3.34; H24 -2.52 -2.60 1.74; N25 -1.88 -0.09 0.56; Ta(s) -0.97 -0.67 -1.34; Ta(s) -1.38 2.60 -0.88; Ta(s) 2.45 -1.17 -0.99; N(s) 0.09 1.15 -0.84; Ta(s) -0.02 -3.30 -0.44; Ta(s) 1.97 2.21 -0.34; N(s) 0.69 -1.38 -0.15; Ta(s) -3.60 0.41 -0.48"}}, "notes": ["Whatever has over nine atoms other than H is in a wider cell than the rest. Each energy is taken against its own cell's clean slab."], "run_times": ["a search for a fragment's poses with the learned potential PET-MAD (193 atoms): 1,782 s on 16 vCPUs (Intel Xeon).", "a search for a step's saddles with the learned potential PET-MAD (193 atoms): 3,900 s on 16 vCPUs (AMD EPYC).", "rev-vdW-DF2 search for a saddle and its ends in our DFT code, with the learned potential PET-MAD choosing the steps, 2 runs (193 atoms): 1,828 to 25,460 s each on 16 vCPUs (AMD EPYC, Intel Xeon).", "rev-vdW-DF2 relaxation of a slab in our DFT code (168 atoms): 202 s on 16 vCPUs (Intel Xeon).", "a run of our DFT code that needed more memory, 2 runs (168 to 193 atoms): 312 to 473 s each on 16 vCPUs (AMD EPYC).", "rev-vdW-DF2 single point on a slab in our DFT code, with a search for lower electronic states, 2 runs (168 to 193 atoms): 524 to 890 s each on 32 vCPUs (AMD EPYC).", "r²SCAN+rVV10 single point on a slab in our DFT code, with a search for lower electronic states, 2 runs (168 to 193 atoms): 1,000 to 2,022 s each on 16 vCPUs (Intel Xeon).", "optB88-vdW single point on a slab in our DFT code, with a search for lower electronic states, 2 runs (168 to 193 atoms): 496 to 802 s each on 16 vCPUs (Intel Xeon).", "RPBE single point on a slab in our DFT code, with a search for lower electronic states, 2 runs (168 to 193 atoms): 169 to 431 s each on 16 vCPUs (AMD EPYC, Intel Xeon).", "rev-vdW-DF2 single point on a slab in our DFT code, with a search for lower electronic states (168 atoms): 192 s on 16 vCPUs (AMD EPYC).", "searches for saddles and their ends with a learned potential, and not DFT (193 atoms): 39 s on one shared H100.", "rev-vdW-DF2 force constants of an adsorbate by finite differences in our DFT code, 5 runs (193 atoms): 4,056 to 6,156 s each on 16 vCPUs (AMD EPYC, Intel Xeon)."]}